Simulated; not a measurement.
{"formula": "BPO4", "space_group": "I-4", "property": "surface energy and band edges", "of": {"face": "(2 1 3)", "terminations": ["2 O, with BO at 0.17 Å, P (out of PO) at 0.56 Å and 2 O at 1.46 Å beneath it as cut", "O (out of PO), with PO at 1.49 Å beneath it as cut"]}, "method": {"name": "r²SCAN on a slab", "program": "dft"}, "notes": ["The cut isn't flat, but goes round some atoms.", "The cut breaks 7.0 B–O (1.46 Å) bonds per nm², for the two new faces together.", "The slab's two sides differ, so its energy and stress are their means, and any pair of numbers is in the order of the terminations.", "The slab is bare and stoichiometric. A learned potential (PET-OMat) chose its cut.", "The remaining notes are on the crystal's structure and ground state.", "The gap in r²SCAN is typically 20 to 30% too narrow, by our tests."], "caution": "Some of these results are doubtful; see the notes after them.", "structure": {"cell": {"a": 4.351, "c": 6.66}, "sites": [["B", "2a", 0, 0, 0], ["P", "2c", 0, 0.5, 0.25], ["O", "8g", 0.1387, 0.2414, 0.1231]], "relaxed_in": "r²SCAN", "starting_structure": "a measured one from the Crystallography Open Database", "slab": {"atoms": 72, "thickness_A": 17.6, "surface_cell": {"a": 4.53, "b": 9.73, "gamma": 77.6}}}, "values": {"mean_surface_energy_J_per_m2": null, "ionisation_energy_eV": null, "electron_affinity_eV": null}, "ground_state": {"method": "r²SCAN", "program": "dft", "energy_above_hull_meV_per_atom": 0, "magnetic_order": "none"}, "notes_on_the_results": {"notes": ["As cut, the slab has an electric field inside, from a polar cut or from charge that passes between its sides, and it wasn't relaxed. Another termination of this face needn't have one. Such a field tilts a slab's levels, and makes its energy depend on its thickness. So its figures are unreliable, and none is given as a value."], "on_the_method": {"known_error": "None applies, since it gives no value."}}, "run_times": {"this_property": ["The learned potential PET-OMat, first guess at the structure, which DFT may not use (6 atoms): 16 s on 4 vCPUs (AMD EPYC).", "The learned potential PET-OMat, screening and relaxations of candidate slabs, 4 runs (at most 128 atoms): from 1.9 min (1 face) to 6.6 min (12 faces) on 16 vCPUs (AMD EPYC), summing to 14 min.", "r²SCAN relaxation in a fixed cell (30 atoms, 12 k-points, cell with vacuum, 7 steps): 3 s on one H100 GPU.", "r²SCAN relaxation in a fixed cell, 3 runs (12 k-points, cell with vacuum): from 18 s (30 atoms, 6 steps) to 28 s (48 atoms, 6 steps) on 16 vCPUs (AMD EPYC), summing to 70 s.", "r²SCAN single point, 7 runs: from 4 s (6 atoms, 240 k-points) to 21 s (30 atoms, 6 k-points, cell with vacuum) on 4 vCPUs, summing to 74 s.", "r²SCAN single point, 10 runs: from 13 s (30 atoms, 20 k-points, cell with vacuum) to 2.9 min (72 atoms, 78 k-points, cell with vacuum) on 16 vCPUs, summing to 9.9 min.", "r²SCAN single point with band energies, 2 runs (48 atoms, 20 k-points, cell with vacuum): 50 s (bands at 26 k-points) and 58 s (bands at 29 k-points) on 16 vCPUs (AMD EPYC).", "r²SCAN single point with band energies, 2 runs (6 atoms, bands at 1 k-point): 6 s (75 k-points) and 6 s (5×5×5 k-mesh) on 4 vCPUs (AMD EPYC).", "HSE06 single point with band energies (6 atoms, 75 k-points, bands at 4 k-points): 8 s on 16 vCPUs (AMD EPYC).", "HSE06 single point, 2 runs (30 atoms, 6 k-points, cell with vacuum): 1.7 to 2.2 min each on 16 vCPUs (AMD EPYC).", "Together these used 8.3 vCPU-hours and 3 s of an H100.", "These runs were for 4 cuts of its faces together."]}}